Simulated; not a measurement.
{"material": "amorphous Ge₄₇Se₃₁Te₂₂", "nominal_atomic_percent": {"Ge": 47.0, "Se": 31.0, "Te": 22.0}, "how_its_cells_were_made": "A learned potential (a NEP) cooled 6 melts of about 100 atoms (starting temperature 1200 K) at 0.7 K/ps, under 0.3 GPa, and another, PET-MAD, annealed them. VASP, in r²SCAN+rVV10 without spin, then relaxed each glass's atoms and volume at 0 K. The melts were cooled under a load, which was chosen to bring six trial glasses near their measured densities. So fast a quench leaves more disorder than a real glass has, and the composition may really crystallise or unmix.", "cell": "Number 1 of 6. One cell's values scatter about the glass's.", "atoms_in_the_cell": {"Ge": 47, "Se": 31, "Te": 22}, "structure": {"method": "A learned potential's quench, last relaxed in r²SCAN+rVV10 by our DFT code.", "cubic_cell_side_angstrom": 14.093, "positions_angstrom": {"Ge": [[0.37, 10.48, 11.32], [2.57, 2.46, 5.66], [8.69, 10.5, 9.43], [13.22, 3.53, 3.93], [4.59, 6.33, 2.32], [4.62, 1.06, 11.67], [3.28, 11.52, 3.78], [2.83, 5.31, 8.89], [2.84, 0.56, 1.09], [0.07, 8.55, 0.36], [9.43, 8.23, 6.32], [7.72, 4.95, 2.04], [8.18, 0.9, 13.35], [1.74, 9.97, 2.32], [4.11, 10.88, 7.93], [11.88, 3.07, 12.37], [0.66, 9.56, 5.91], [4.2, 2.03, 9.32], [6.41, 11.2, 12.08], [12.12, 9.56, 3.18], [10.15, 5.05, 8.96], [5.08, 7.38, 5.92], [13.5, 12.95, 0.46], [2.6, 3.85, 2.28], [6.77, 1.73, 6.66], [6.18, 9.2, 2.68], [9.91, 13.23, 12.94], [11.86, 11.87, 9.78], [3.26, 6.17, 12.93], [13.31, 1.02, 3.41], [13.75, 4.75, 13.99], [9.72, 0.95, 5.8], [8.31, 9.94, 1.57], [11.3, 2.67, 0.87], [0.86, 12.94, 10.65], [8.06, 11.69, 13.89], [1.02, 8.51, 8.09], [0.15, 6.63, 10.9], [12.35, 6.63, 5.99], [8.14, 1.28, 2.75], [8.29, 7.9, 12.31], [11.37, 0.11, 10.91], [6.39, 4.1, 11.81], [9.49, 4.48, 6.09], [6.68, 4.02, 5.52], [4.35, 12.67, 11.97], [13.03, 0.86, 7.35]], "Se": [[12.4, 9.82, 5.67], [8.82, 2.97, 0.44], [11.61, 13.69, 5.7], [13.28, 1.09, 12.04], [4.25, 8.69, 1.44], [10.22, 11.55, 8.0], [9.83, 9.33, 11.16], [6.99, 1.61, 11.34], [1.77, 5.83, 0.9], [1.36, 4.43, 4.39], [4.48, 4.99, 5.96], [3.24, 8.77, 8.86], [7.38, 12.33, 10.2], [11.04, 7.27, 8.11], [9.83, 2.75, 4.18], [3.19, 12.52, 9.8], [10.06, 6.47, 4.65], [6.88, 9.59, 8.19], [13.31, 9.17, 9.64], [0.68, 0.81, 5.46], [6.07, 5.73, 0.45], [6.65, 7.09, 3.84], [0.86, 1.9, 1.55], [1.99, 4.76, 11.39], [8.92, 1.74, 7.88], [1.64, 8.32, 4.19], [5.08, 0.43, 7.77], [10.02, 2.11, 11.06], [0.66, 6.2, 7.8], [12.83, 6.86, 13.03], [13.79, 12.62, 8.42]], "Te": [[1.83, 2.78, 8.41], [2.61, 12.32, 13.92], [12.65, 10.61, 13.29], [5.84, 8.65, 11.87], [5.62, 10.72, 4.68], [12.39, 3.87, 6.45], [8.86, 5.43, 11.58], [9.45, 7.84, 0.56], [6.03, 3.0, 3.11], [9.66, 10.7, 3.64], [13.76, 11.8, 2.96], [3.84, 0.02, 3.43], [4.17, 2.42, 13.85], [7.26, 7.09, 7.68], [2.09, 11.77, 6.19], [6.54, 13.57, 0.83], [12.24, 5.27, 2.15], [5.79, 4.11, 9.17], [10.94, 13.76, 1.2], [12.59, 4.48, 10.15], [2.09, 8.84, 12.55], [7.58, 13.78, 5.06]]}}, "density": {"method": "The volume that VASP's r²SCAN+rVV10 gave after the learned potential's quench.", "known_error": "It was about 4% under the measured density in 32 chalcogenide glasses and films.", "g_per_cm3": 5.14}, "thermal_conductivity": {"method": "Calculated by the harmonic theory of Allen and Feldman, in r²SCAN+rVV10 without spin, by our plane-wave PAW DFT code. That relaxed the cell's atoms again at its volume, to 0.003 eV/Å, and found its force constants by perturbation theory, at 300 eV and Γ. They were interpolated to 4×4×4 wavevectors, with the long-ranged forces of the Born charges. A mode's diffusivity sums its couplings to the others by the heat flux, and we gave that sum's delta function a Gaussian's standard deviation of 0.37 meV, which is four spacings of the lower half of the modes. The modes have Bose–Einstein statistics, and the structure is frozen at every temperature. Anharmonicity, the long free paths of sound waves, any electrons' heat and a film's interfaces are left out.", "known_error": "It usually reads low, and it failed its check on changes. For about 35 chalcogenide glasses and films at room temperature, it gave a median of about 0.75 of the measured value, and 0.6 to 1.15 for eight in ten. Most bulk selenides read about 0.7, as did Ge₂Sb₂Te₅, the best-measured film, while one laboratory's films and two Te-rich glasses mostly read high. It followed the changes among bulk Ge–Ga–Se glasses, but among like tellurides it did worse than assuming none. Other temperatures are unchecked, and many such glasses soften or crystallise below 600 K.", "at_300_k_w_per_m_k": 0.187, "along_x_y_and_z_at_300_k_w_per_m_k": [0.185, 0.182, 0.196], "by_temperature_w_per_m_k": {"100 K": 0.169, "150 K": 0.18, "200 K": 0.184, "250 K": 0.186, "300 K": 0.187, "400 K": 0.189, "500 K": 0.189, "600 K": 0.19}}, "dielectric_response": {"method": "Perturbation theory in r²SCAN+rVV10 by our DFT code, on one shifted k-point, with the ions' part from the harmonic modes at Γ. One soft mode can dominate that part in a cell.", "known_error": "These weren't checked against measurements, and defect levels in a quenched cell's gap can inflate them. In 99 chalcogenide cells the electronic constant was a median 6% above that of a method in VASP, and the static one 9%. In this cell, the program warned that the k-points may be too few for this response.", "electronic_dielectric_constant": 14.4, "static_dielectric_constant": 25.2, "mean_born_charges_e": {"Ge": 2.19, "Se": -2.17, "Te": -1.61}}, "run_times": ["r²SCAN+rVV10 relaxation, perturbation theory with a field and Allen–Feldman sums in our DFT code (100 atoms): 1,072 s on 16 vCPUs (AMD EPYC)."]}